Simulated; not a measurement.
{"formula": "CsNaCuAs", "space_group": "P2_1/m", "property": "relaxed structure and formation energy", "method": {"name": "r²SCAN+rVV10", "program": "dft"}, "notes": ["A learned potential took the relaxation's first steps, and DFT finished it. No distortion of lower symmetry was looked for, except any that an order of spins or orbitals brings, so the crystal may be unstable against one.", "The hull is built from a list of measured and predicted phases of these elements, in the same method. Most of those were relaxed by a learned potential and then loosely by DFT, which in a few left the potential's cell as it was.", "In our tests the cohesive energies of 22 transition metals missed by 0.4 eV per atom on average, and a compound carries its elements' errors in proportion.", "The formation energy is relative to bcc Cs, bcc Na, fcc Cu and grey As.", "Our list of phases has no other structure of this formula, so none was compared."], "caution": "Some of these results are doubtful; see the notes after them.", "structure": {"cell": {"a": 6.668, "b": 5.323, "c": 6.677, "beta": 100.07}, "sites": [["Cs", "2e", 0.4446, 0.25, 0.7891], ["Na", "2e", 0.908, 0.25, 0.5831], ["Cu", "2a", 0, 0, 0], ["As", "2e", 0.17, 0.25, 0.2609]], "relaxed_in": "r²SCAN+rVV10", "before_relaxation": {"source": "a calculated one from the Open Quantum Materials Database", "space_group": "P2_1/m", "cell": {"a": 6.603, "b": 5.43, "c": 6.8, "beta": 102.26}, "sites": [["Cs", "2e", 0.4454, 0.25, 0.7928], ["Na", "2e", 0.896, 0.25, 0.5736], ["Cu", "2a", 0, 0, 0], ["As", "2e", 0.1694, 0.25, 0.2676]]}}, "values": {"formation_energy_eV_per_atom": -0.423, "energy_above_hull_meV_per_atom": 24, "cohesive_energy_eV_per_atom": 2.7, "band_gap_eV": 0.79, "gap_is_direct": false, "least_direct_gap_eV": 1.01, "density_g_per_cm3": 4.19, "volume_Å3_per_atom": 29.17, "magnetic_order": "none", "dimensions_of_bonding": 3, "is_polar": false, "nearest_neighbours_Å": {"Cu–As": 2.32, "Na–As": 2.94, "Cs–Na": 3.6}, "neighbours": {"Cs": "4 Na (2 at 3.60 and 2 at 4.09 Å), 4 As (1 at 3.68, 2 at 3.76 and 1 at 3.91 Å), 4 Cu (2 at 3.74 and 2 at 3.96 Å) and 2 Cs at 3.85 Å", "Na": "3 As (2 at 2.94 and 1 at 3.00 Å), 2 Cu at 3.05 Å, 2 Na at 3.21 Å and 4 Cs (2 at 3.60 and 2 at 4.09 Å)", "Cu": "2 As at 2.32 Å (180° apart), 2 Cu at 2.66 Å, 2 Na at 3.05 Å and 4 Cs (2 at 3.74 and 2 at 3.96 Å)", "As": "2 Cu at 2.32 Å (70° apart), 3 Na (2 at 2.94 and 1 at 3.00 Å) and 4 Cs (1 at 3.68, 2 at 3.76 and 1 at 3.91 Å)"}, "lowest_mixture_of_other_formulas": [{"formula": "Cs2CuAs", "space_group": "Cmcm", "share_of_atoms": 0.5, "formation_energy_eV_per_atom": -0.447, "structure_is_by_analogy": true}, {"formula": "Na2CuAs", "space_group": "Cmcm", "share_of_atoms": 0.5, "formation_energy_eV_per_atom": -0.446, "structure_is_from": "the Materials Project"}], "energy_above_that_mixture_meV_per_atom": 24}, "notes_on_the_results": {"notes": ["Through its 3 As, Na shares edges with 2 Na, and corners with 2 Na (Na–As–Na 130°). That count leaves out Cs and Cu.", "No moments survive from a start with parallel spins.", "The band gap is indirect, from the zone-boundary point k = (0, 0, 0.5) to Γ. The least direct gap lies at Γ. Here k is in the reciprocal axes of the conventional cell.", "At its size, the gap in r²SCAN+rVV10 is typically 20 to 40% too narrow, by our tests, and can be under half the real one."], "on_the_method": {"known_error": "On compounds with a large volume per atom in our tests, it missed measured formation enthalpies by 0.06 eV per atom and volumes by 1.7% on average. Its competing phases and elements may have used any of our builds. Put on one zero, their energies agreed within 0.13 meV per atom in nine of ten, but about one magnetic run in fifty ended in another state."}}, "run_times": {"relaxation_and_ground_state": ["The learned potential PET-MAD, first guess at the structure, which DFT may not use (8 atoms): 11 s on 4 vCPUs (Intel Xeon).", "r²SCAN+rVV10 single point, 3 runs (8 atoms): from 10 s (48 k-points, spin-polarised) to 30 s (192 k-points) on 4 vCPUs, summing to 51 s.", "r²SCAN+rVV10 relaxation (8 atoms, 90 k-points, 6 steps): 17 s on 16 vCPUs (Intel Xeon).", "r²SCAN+rVV10 single point with band energies (8 atoms, 90 k-points, bands at 172 k-points): 13 s on 16 vCPUs (Intel Xeon).", "r²SCAN+rVV10 single point with band energies (8 atoms, 90 k-points, bands at 18 k-points): 19 s on 4 vCPUs (Intel Xeon).", "Together these used 13 vCPU-minutes."]}}